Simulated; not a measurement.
{"formula": "InGeTe3", "space_group": "R-3", "property": "orbital make-up of the electronic states", "method": {"name": "r²SCAN+rVV10, with Löwdin's projections of the states", "program": "our DFT code", "known_error": "In our tests on 61 crystals, our DFT code and VASP agreed within 0.05 eV on a centre and 1 point on a share nine times in ten, but another choice of orbitals often changes a share by 10 to 60% of itself, and typically moves a centre by 0.1 eV, or by 0.3 for an early metal's d and 0.7 for a metal's p."}, "notes": ["Our DFT code projects the states on free atoms' orbitals, made orthogonal by Löwdin's method, and our own script averages over energy, so counts and shares are approximate.", "A shell's centre is the mean energy of the middle 80% of its filled states, over all its element's atoms, and its marks are the means around their 10% and 90% points. Its count includes its share of the bonds, so a formally empty shell has one too.", "Energies are from the valence-band top, and states are counted down to −17 eV. A shell may have gaps between its marks, so its centre is a mean and needn't be a level. Weight in a distant band can pull a mark far out, and the centre too.", "The shares of the highest filled and the lowest empty state are means over any states that are degenerate with them. Those within 0.3 eV can differ, since a flatter band nearby can outweigh that state.", "The rest of the states lies in shells that aren't named, such as most elements' outer s, or in no orbital, as between the atoms.", "These states are calculated without spin–orbit coupling, which would split In 5p and Te 5p.", "The remaining notes are on the crystal's structure and ground state.", "Without spin–orbit coupling, a narrow gap in r²SCAN+rVV10 of a compound of Sb, Te, Hg or Tl can be too wide as well as too narrow.", "With spin–orbit coupling a gap in r²SCAN+rVV10 is usually too narrow, so it needn't be nearer the real one than the gap without."], "values": {"filled_shells": {"In 5s": {"electrons_per_atom": 1.1, "centre_eV": -5.48, "lower_mark_eV": -10.0, "upper_mark_eV": -3.0}, "In 5p": {"electrons_per_atom": 1.8, "centre_eV": null, "lower_mark_eV": null, "upper_mark_eV": -1.2}, "Ge 4s": {"electrons_per_atom": 1.4, "centre_eV": -9.09, "lower_mark_eV": -12.5, "upper_mark_eV": -5.2}, "Ge 4p": {"electrons_per_atom": 2.5, "centre_eV": null, "lower_mark_eV": null, "upper_mark_eV": -1.5}, "Te 5s": {"electrons_per_atom": 1.8, "centre_eV": -10.58, "lower_mark_eV": -12.1, "upper_mark_eV": -5.6}, "Te 5p": {"electrons_per_atom": 4.2, "centre_eV": -2.11, "lower_mark_eV": -5.1, "upper_mark_eV": -0.4}}, "shares_within_0.3_eV_of_the_valence_band_top_percent": {"Te 5p": 92, "Ge 4p": 3, "In 5p": 1, "Te 5s": 1, "Ge 4s": 1, "In 5s": 1, "the rest": 2}, "shares_within_0.3_eV_of_the_conduction_band_bottom_percent": {"Te 5p": 48, "In 5s": 36, "Ge 4p": 4, "Ge 4s": 2, "Te 5s": 2, "In 5p": 2, "the rest": 5}, "shares_of_the_highest_filled_state_percent": {"Te 5p": 86, "Ge 4p": 7, "Ge 4s": 2, "In 5p": 2, "Te 5s": 1, "the rest": 2}, "shares_of_the_lowest_empty_state_percent": {"In 5s": 34, "Te 5p": 33, "Te 5s": 14, "Ge 4s": 11, "Ge 4p": 6, "the rest": 2}}, "structure": {"cell": {"a": 7.144, "c": 21.591}, "sites": [["In", "6c", 0, 0, 0.1664], ["Ge", "6c", 0, 0, 0.4442], ["Te", "18f", 0.0012, 0.348, 0.4119]], "relaxed_in": "r²SCAN+rVV10", "starting_structure": "a calculated one from the Open Quantum Materials Database"}, "ground_state": {"method": "r²SCAN+rVV10", "program": "our DFT code", "energy_above_hull_meV_per_atom": 0, "magnetic_order": "none"}, "notes_on_the_results": {"notes": ["Part of In 5p lies far down, among the s bands, which pull its lower mark down to −11.4 eV, and can pull its centre too, which comes out at −4.47 eV, so neither is given as a value.", "Part of Ge 4p lies far down, among the s bands, which pull its lower mark down to −10.9 eV, and can pull its centre too, which comes out at −4.25 eV, so neither is given as a value."]}, "run_times": {"this_property": ["Our DFT code, r²SCAN+rVV10 single point with density of states (10 atoms, 5×5×5 k-mesh, 10×10×10 k-mesh for the density of states): 28 s on 16 vCPUs (AMD EPYC)."]}}